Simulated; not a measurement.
{"formula": "NbSe2Br2", "space_group": "P-1", "property": "band gap under pressure", "method": {"name": "r²SCAN+rVV10, from cells of slightly less and more volume with the shape and atoms relaxed, at 0 K", "program": "dft", "known_error": "In our tests of r²SCAN on nine mostly stiff crystals without moments, the gap's dE/d ln V was on average 1.0 eV from the measured one and its dE/dP 7 meV per GPa, though a soft crystal's error per GPa can be many times that."}, "notes": ["Its molecules, chains or layers are only weakly bound to one another, so the modulus, and any slope per GPa, is rough.", "The remaining notes are on the crystal's structure and ground state.", "The gap in r²SCAN+rVV10 is typically 20 to 30% too narrow, by our tests."], "structure": {"cell": {"a": 6.684, "b": 6.734, "c": 7.418, "alpha": 67.68, "beta": 67.97, "gamma": 60.3}, "sites": [["Nb", "2i", 0.1241, 0.2495, 0.0005], ["Se", "2i", 0.079, 0.5919, 0.6727], ["Se", "2i", 0.2573, 0.4612, 0.1351], ["Br", "2i", 0.1708, 0.9787, 0.7713], ["Br", "2i", 0.4175, 0.8503, 0.2292]], "relaxed_in": "r²SCAN+rVV10", "starting_structure": "a measured one from the Crystallography Open Database"}, "values": {"gap_slope_with_pressure_meV_per_GPa": -74.8, "gap_slope_with_log_volume_eV": 1.68, "least_direct_gap_slope_with_log_volume_eV": 1.4, "hydrostatic_bulk_modulus_GPa": 22.4}, "ground_state": {"method": "r²SCAN+rVV10", "program": "dft", "energy_above_hull_meV_per_atom": 0, "band_gap_eV": 1.18, "magnetic_order": "none"}, "notes_on_the_results": {"notes": ["With 2% less and more volume (steps of 0.02 in ln V), and the shape and atoms relaxed, the pressure changes by +0.50 and −0.40 GPa, which is a bulk modulus of 22.4 GPa. Each 1% of volume changes a by 0.19%, b by 0.12% and c by 0.64%, and the angles too.", "The r²SCAN+rVV10 gap changes by −35 meV when squeezed and by +32 meV when stretched, so dE/d ln V is 1.68 eV and dE/dP is −74.8 meV per GPa.", "The least direct gap changes by −30 meV when squeezed and by +26 meV when stretched, so its dE/d ln V is 1.40 eV and its dE/dP is −62.6 meV per GPa."]}, "run_times": {"this_property": ["r²SCAN+rVV10 relaxation in a fixed cell, 11 runs (10 atoms, 168 k-points): from 11 s (1 step) to 31 s (6 steps) on 16 vCPUs (AMD EPYC), summing to 4.1 min.", "r²SCAN+rVV10 single point with band energies, 3 runs (10 atoms, 48 k-points, bands at 73 k-points): 8 to 9 s each on 16 vCPUs (AMD EPYC), summing to 26 s.", "Together these used 72 vCPU-minutes."]}}